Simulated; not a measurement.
{"formula": "BaCaHfZrO6", "space_group": "F-43m", "property": "effective masses", "method": {"name": "r²SCAN without spin–orbit coupling or phonons, as the bare bands' conductivity masses, averaged over each edge's carriers at 300 K", "program": "The DFT code and BoltzTraP2 26.3.1", "known_error": "In our tests against HSE06 with spin–orbit coupling, r²SCAN's mean masses were 8% off for the electrons of 12 semiconductors and 13% off for the holes of nine, which were mostly too light."}, "notes": ["The distance to the next band is the least at one k-point, among the states within 0.1 eV of the edge.", "The remaining notes are on the crystal's structure and ground state.", "The gap in r²SCAN is typically 20 to 30% too narrow, by our tests."], "structure": {"cell": {"a": 8.292}, "sites": [["Ba", "4a", 0, 0, 0], ["Ca", "4b", 0.5, 0.5, 0.5], ["Hf", "4c", 0.25, 0.25, 0.25], ["Zr", "4d", 0.75, 0.75, 0.75], ["O", "24g", 0.0009, 0.25, 0.25]], "relaxed_in": "r²SCAN", "starting_structure": "a calculated one from the Materials Project"}, "values": {"electron_mass_mₑ": 0.56, "electron_density_of_states_mass_mₑ": 1.4, "effective_density_of_conduction_states_at_300_K_per_cm3": 4.3e+19, "conduction_bottom_at": "Γ", "distance_to_the_next_conduction_band_eV": 0.0, "hole_mass_mₑ": 2.0, "hole_density_of_states_mass_mₑ": 6.2, "effective_density_of_valence_states_at_300_K_per_cm3": 3.9e+20, "valence_top_at": "Γ", "distance_to_the_next_valence_band_eV": 0.0}, "ground_state": {"method": "r²SCAN", "program": "dft", "energy_above_hull_meV_per_atom": 102, "magnetic_order": "none"}, "notes_on_the_results": {"notes": ["Three bands meet at the conduction bottom, to within 5 meV.", "Three bands meet at the valence top, to within 5 meV."]}, "run_times": {"this_property": ["r²SCAN single point with band energies, 4 runs (10 atoms, 4×4×4 k-mesh): from 9 s (bands at 20 k-points) to 24 s (bands at 133 k-points) on 4 vCPUs (AMD EPYC), summing to 66 s.", "r²SCAN single point with band energies, 2 runs (10 atoms, 4×4×4 k-mesh, bands at 320 k-points): 11 to 21 s each on 16 vCPUs (AMD EPYC).", "BoltzTraP2, band interpolation and Boltzmann transport (10 atoms, 9 bands, 309 irreducible k-points): 13 s on 4 vCPUs (AMD EPYC).", "Together these used 14 vCPU-minutes."]}}